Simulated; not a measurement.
{"formula": "LaRhO3", "space_group": "Pnma", "property": "an insulator's optical gap, which is its quasiparticle gap less the exciton's binding", "method": {"name": "G₀W₀ with the Bethe–Salpeter equation, starting from the crystal as relaxed in r²SCAN", "program": "dft", "as_run": ["Optical gap by G₀W₀ and the Bethe–Salpeter equation, in the DFT code, from r²SCAN's states on its structure from r²SCAN. Spin–orbit coupling, phonons and the ions' screening are left out."], "by_quantity": ["optical gap: G₀W₀ and the Bethe–Salpeter equation, for the lowest exciton, which may be dark or indirect"], "in_general": "The lowest singlet exciton's binding energy is taken off G₀W₀'s gap from r²SCAN, which copper can make 1 eV too low. Spin–orbit coupling, phonons and the ions' screening are left out. The result missed 45 measured optical gaps above 3 eV by 0.4 eV on average, against HSE06's 0.8. It was 0.3 eV too high in d⁰ and f⁰ oxides under 5 eV, probably partly because our basis is incomplete, and averaged 0.3 too low above 5 eV. The DFT code calculates the quasiparticle levels and solves the equation. Our own scripts extrapolate both in k-points and basis, subtract the binding from the gap, and use the Wannier–Mott formula for an exciton that is too wide.", "caveats": ["No parameter was fitted to measurement, but r²SCAN is G₀W₀'s usual start here because it came nearest to measured gaps in tests, which may have included this crystal."]}, "notes": ["Optical gap by G₀W₀ and the Bethe–Salpeter equation, in the DFT code, from r²SCAN's states on its structure from r²SCAN. Spin–orbit coupling, phonons and the ions' screening are left out."], "values": {"optical_gap_by_G₀W₀_and_the_Bethe–Salpeter_equation_in_eV": 1.45, "energy_of_the_lowest_direct_exciton_by_G₀W₀_and_the_Bethe–Salpeter_equation_in_eV": 1.46, "excess_of_the_least_direct_gap_over_the_band_gap_by_G₀W₀_before_the_exciton_in_eV": 0, "binding_energy_of_the_exciton_that_the_optical_gap_counts_in_eV": 0.16, "band_gap_by_G₀W₀_before_the_exciton_in_eV": 1.61, "is_found_to_have_a_dark_or_weak_lowest_exciton_with_no_bright_line_within_0.4_eV_(counted_as_no_if_its_brightness_isn't_calculated)": false}, "structure": {"cell": {"a": 5.751, "b": 7.904, "c": 5.516}, "sites": [["La", "4c", 0.0616, 0.25, 0.4843], ["Rh", "4a", 0, 0, 0], ["O", "4c", 0.4759, 0.25, 0.5966], ["O", "8d", 0.2004, 0.5493, 0.6951]], "relaxed_in": "r²SCAN", "starting_structure": "a measured one from the Crystallography Open Database"}, "notes_on_the_results": {"notes": ["Band gap by G₀W₀: 1.61 eV, direct, at Γ. Other k-points, in another valley or along a flat band, lie so near an edge in energy that whether the gap is direct is too close to tell. Taken at face value, the conduction band is about as high at the zone-boundary point k = (0, 0.5, 0) as at Γ. Here k is in the reciprocal axes of the conventional cell.", "On r²SCAN's bands, all moved by one shift, the equation binds the lowest singlet exciton by 0.18 eV below the least direct gap, with an electronic permittivity of 9.10 in the random-phase approximation, after numerical corrections to the 0.22 and 0.19 eV that meshes of 54 and 108 k-points give. On G₀W₀'s own levels, by a run on a coarse mesh, that becomes 0.16 eV.", "The lowest singlet is dark, with an oscillator strength under 0.0001 per nm³. It sets the optical gap all the same, since it can still absorb a little, by itself or with a phonon. No bright line lies below the direct gap.", "Optical gap: 1.45 eV, with a numerical error of about 0.06 eV."], "on_the_method": {"uncertainty_of_the_calculation": {"optical gap": "0.06 eV"}}}, "run_times": {"this_calculation": ["G₀W₀@r²SCAN quasiparticle energies with their ground state, 2 runs (20 atoms): 47 s (2 k-points, 2,479 bands, 260 eV screening cutoff) and 62 s (32 k-points, 661 bands, 100 eV screening cutoff) on 16 vCPUs (AMD EPYC).", "G₀W₀@r²SCAN quasiparticle energies with their ground state (20 atoms, 64 k-points, 661 bands, 100 eV screening cutoff): 85 s on 60 vCPUs (AMD EPYC).", "G₀W₀@r²SCAN quasiparticle energies with their ground state, 3 runs (20 atoms, 2 k-points): from 21 s (661 bands, 100 eV screening cutoff) to 65 s (1,299 bands, 165 eV screening cutoff) on 4 vCPUs (Intel Xeon), summing to 2.0 min.", "r²SCAN single point with band energies (20 atoms, 96 k-points, bands at 16 k-points): 14 s on 4 vCPUs (AMD EPYC).", "r²SCAN single point with band energies, 2 runs (20 atoms, 150 k-points): 9 s (bands at 53 k-points) and 9 s (bands at 20 k-points) on 16 vCPUs (AMD EPYC).", "r²SCAN DFPT permittivity and Born charges with their ground state (20 atoms, 200 k-points, 800-point k-mesh for the field's response in a reduced basis): 11 min on 16 vCPUs (Intel Xeon).", "BSE@r²SCAN singlet and triplet excitons with their ground state and RPA screening, 4 runs (20 atoms, 11 valence and 5 conduction bands, 201 empty bands in the screening, 50 eV screening cutoff): from 20 s (24 k-points) to 9.4 min (108 k-points) on 16 vCPUs (AMD EPYC), summing to 12 min.", "BSE@r²SCAN singlet and triplet excitons with their ground state and RPA screening (20 atoms, 24 k-points, 48 valence and 36 conduction bands, 657 empty bands in the screening, 110 eV screening cutoff): 6.2 min on 32 vCPUs (Intel Xeon).", "BSE@G₀W₀@r²SCAN singlet exciton with its quasiparticle energies and ground state (20 atoms, 54 k-points, 11 valence and 5 conduction bands, 569 empty bands in the screening, 100 eV screening cutoff): 12 min on 16 vCPUs (AMD EPYC).", "Together these used 15 vCPU-hours."]}}